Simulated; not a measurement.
{"material": "amorphous SiO₂/largely crystalline HfO₂ with an oxide layer of 50% Ac and 50% Tl, at 3.6×10¹⁴ cations/cm²", "family": "thinner and thicker dipole layers between amorphous silica and largely crystalline hafnia", "design": {"dopant": "Ac", "codopant": "Tl", "share": 50, "cations": 4}, "added_cations_1e14_per_cm2": {"Ac": 1.81, "Tl": 1.81}, "method": "Learned potentials made this structure. NEP89 quenched the two films, and PET-MAD relaxed them, and then, with every mass set to 25 u, melted the middle of the stack at 5000 K, held it at 3200 K for 4.5 ps, cooled it to 1400 K in 9 ps and then to 100 K, and relaxed it. r²SCAN at 500 eV (PAW, Γ point, dipole correction) then relaxed it for up to 12 steps, towards 0.12 eV/Å. Atoms tagged 0 stayed where the potentials put them, and those tagged 2 moved as one body. The undoped stacks' and crystalline oxides' values were calculated beforehand in the DFT code, with the same PAW files. A threshold shift is the vacuum step of a blank, which is the same stack with a layer of HfO₂, less this stack's. The blank's layer has as many cations as this one. What HSE06 adds to the blank is taken from a blank with eight. No cell was tested for whether bonds still join the silica to the hafnia.", "check_against_measurements": "At this dose the method failed its check. With La, Al and Y, mean shifts from the blank were 0.165 V off, where predicting no shift gives 0.166, though the three came out in the measured order. From the stack with no layer, which wasn't the check's zero, they were 0.05 V off. The measured values were interpolated or scaled from other doses, and the other elements and quantities are unchecked at this one. No measured shift was compared for Ac. No measured shift was compared for Tl.", "limits": "There is no silicon channel, gate metal or fixed charge, and the layer was put at the interface by hand. The potentials have no explicit long-range electrostatics. PET-MAD's energies favour large dipoles more than r²SCAN's do, so it probably exaggerates differences between layers. The slab's free faces can set its gap. The melt's height is fixed by an assumed volume for each oxide, which the added thickness mostly repeats.", "note": "This is one small glass. Its step scatters from glass to glass by 0.6 to 1.2 V, depending on the layer, so only the mean of many is a prediction. A state's shares are as the DFT code divides it among the atoms, and another division would give other shares.", "zero_of_the_shifts": "The blank only adds HfO₂ to HfO₂, which should shift nothing, yet its vacuum step lies 0.21 ± 0.05 V from that of the stack with no layer, for an unknown cause. So the zero of these shifts is unsure by about that much, and those from the blank were mostly more negative than the measured ones.", "threshold_shift_of_all_cells_V": {"mean": -0.551, "standard_error": 0.073, "cells": 127, "mean_from_the_stack_with_no_layer": -0.332}, "r2SCAN": {"vacuum_step_hafnia_less_silica_eV": -0.874, "slab_gap_eV": 4.039, "highest_filled_state_shares": {"Si": 0.01, "O": 0.71, "Hf": 0.04, "Ac": 0.01, "Tl": 0.24}, "lowest_empty_state_shares": {"Si": 0.01, "O": 0.42, "Hf": 0.29, "Ac": 0.09, "Tl": 0.2}, "threshold_shift_V": -0.989, "largest_force_left_eV_per_angstrom": 0.414, "dopants": {"Ac": {"effective_coordination_number": 5.15, "oxygen_bond_angstrom": 2.511, "share_of_its_oxygens_on_Si": 0.45, "share_of_its_oxygens_on_Hf": 0.55}, "Tl": {"effective_coordination_number": 5.12, "oxygen_bond_angstrom": 2.764, "share_of_its_oxygens_on_Si": 0.64, "share_of_its_oxygens_on_Hf": 0.57}}, "Si_O_Si_bridges": 44, "oxygens_on_one_Si": 8, "O_O_bonds": 0}, "structure_from_the_learned_potentials": {"cell_angstrom": [10.5, 10.5, 28.0], "elements": "Si O Si O O O O O O Si O O O O Si Si O Si O Si O O O O Si O Si Si O O Si O O Si Si Si O O O Si O Si O O O Si Si Si Si O O O O O O O O O O O Si Si O O Si O O Si O O O O Hf O O O O O O O O O O O Hf Hf Hf O Hf O O O O O Hf Hf O O Hf O Hf O O O Hf O O O O Hf Hf O O Hf O O O O Hf Hf O O Hf Hf O O Hf O O Hf O O O Hf Hf O O O Hf O Hf O Hf O O Ac O Tl O O Ac Tl", "tags": "11101010110010101110000110000110000010011010110111100110111000100001110011112122211211121222111221212222121122212221211121121112211112211221222211111111", "positions_angstrom": [[4.978, 9.527, 11.828], [10.396, 0.942, 10.358], [1.24, 8.456, 10.992], [9.895, 1.526, 6.361], [0.706, 5.528, 15.019], [2.95, 8.216, 5.638], [4.192, 8.638, 12.914], [3.954, 6.67, 9.063], [6.114, 6.432, 16.942], [10.487, 0.597, 11.927], [7.539, 0.433, 5.592], [5.524, 9.154, 5.563], [1.23, 7.086, 11.948], [8.316, 4.594, 8.004], [7.982, 9.675, 11.793], [4.426, 3.384, 8.886], [3.259, 2.618, 12.715], [7.246, 4.467, 9.215], [1.929, 2.508, 10.521], [0.412, 2.685, 6.903], [1.203, 8.597, 7.55], [1.874, 0.763, 8.528], [1.94, 2.366, 6.487], [7.284, 5.712, 10.329], [8.231, 4.785, 11.368], [10.326, 4.081, 6.338], [7.068, 9.426, 6.034], [8.041, 10.284, 8.633], [0.317, 2.795, 8.532], [5.126, 8.771, 10.372], [1.818, 2.9, 12.078], [9.375, 7.399, 7.584], [2.1, 6.208, 7.133], [9.219, 7.242, 5.966], [4.06, 9.236, 6.293], [2.875, 1.327, 7.338], [0.689, 1.863, 12.713], [3.12, 4.274, 8.558], [8.546, 5.795, 5.641], [4.275, 9.824, 17.976], [6.484, 9.837, 12.384], [1.636, 7.568, 6.36], [8.659, 8.324, 12.274], [5.764, 4.244, 8.533], [7.926, 3.464, 10.369], [4.565, 2.088, 11.842], [8.265, 1.59, 6.469], [3.997, 8.288, 9.328], [0.829, 5.641, 11.212], [4.626, 2.923, 10.442], [7.818, 10.032, 10.201], [0.289, 7.352, 5.434], [3.415, 0.221, 6.294], [9.762, 5.357, 11.2], [2.595, 8.666, 10.129], [9.588, 9.929, 8.297], [7.924, 4.54, 12.92], [4.292, 0.498, 11.561], [8.972, 0.387, 12.471], [7.849, 1.303, 8.048], [10.303, 8.498, 8.347], [2.657, 5.803, 8.607], [1.471, 5.785, 9.733], [7.112, 9.356, 7.666], [8.732, 4.411, 6.46], [4.313, 8.902, 7.844], [8.168, 8.371, 5.432], [0.991, 1.718, 9.48], [0.911, 9.729, 11.99], [0.052, 8.201, 9.92], [4.19, 2.051, 7.984], [7.878, 3.098, 5.967], [2.258, 6.636, 14.749], [6.738, 1.375, 16.547], [0.746, 6.141, 18.773], [9.577, 0.952, 16.883], [0.751, 4.409, 22.567], [4.303, 0.782, 18.713], [4.252, 4.41, 22.567], [0.752, 9.659, 22.568], [9.504, 2.0, 20.558], [2.074, 1.323, 16.81], [1.35, 8.371, 14.687], [7.752, 9.658, 22.567], [7.867, 10.134, 16.906], [4.408, 5.052, 16.86], [6.078, 7.632, 18.514], [4.254, 9.658, 22.567], [2.516, 7.56, 18.509], [6.003, 9.976, 20.748], [6.001, 2.002, 20.558], [9.504, 9.975, 20.747], [7.82, 8.67, 18.427], [9.806, 8.965, 16.824], [0.618, 4.955, 17.035], [2.502, 8.508, 22.138], [4.249, 7.218, 22.505], [2.401, 6.656, 16.74], [9.503, 3.258, 22.14], [6.258, 4.063, 16.203], [4.253, 5.843, 21.037], [7.755, 4.409, 22.568], [7.755, 7.217, 22.508], [4.254, 1.968, 22.514], [9.584, 7.624, 18.425], [2.502, 4.727, 20.749], [4.06, 5.715, 14.954], [4.267, 8.627, 19.102], [9.503, 4.722, 20.745], [6.003, 3.258, 22.141], [9.503, 8.507, 22.139], [5.675, 9.425, 17.264], [0.753, 7.216, 22.511], [4.254, 0.596, 21.042], [2.497, 7.254, 20.554], [2.496, 4.118, 16.923], [0.753, 1.968, 22.513], [0.667, 0.895, 18.957], [7.737, 5.02, 17.282], [0.839, 10.284, 17.34], [2.504, 2.006, 20.559], [7.81, 9.358, 15.152], [9.46, 2.289, 18.395], [2.503, 3.26, 22.142], [2.868, 9.387, 17.265], [0.844, 8.703, 18.735], [2.507, 2.51, 18.261], [6.004, 4.726, 20.749], [6.004, 7.251, 20.556], [6.157, 2.144, 18.305], [7.744, 6.181, 18.952], [0.676, 3.42, 18.51], [7.771, 0.873, 18.908], [7.754, 0.593, 21.04], [0.752, 5.845, 21.038], [9.363, 3.793, 16.763], [4.488, 3.299, 18.127], [7.753, 1.967, 22.51], [0.754, 0.595, 21.041], [9.321, 6.342, 16.849], [7.755, 5.842, 21.038], [9.506, 7.251, 20.556], [6.003, 8.508, 22.137], [2.504, 9.979, 20.75], [7.653, 3.462, 18.607], [7.32, 2.687, 14.375], [1.501, 4.49, 12.17], [5.981, 7.064, 13.826], [4.203, 6.103, 18.73], [5.808, 2.303, 12.806], [9.48, 7.835, 14.471], [2.931, 10.357, 14.3]]}, "structure_after_r2SCAN": {"cell_angstrom": [10.5, 10.5, 28.0], "elements": "Si O Si O O O O O O Si O O O O Si Si O Si O Si O O O O Si O Si Si O O Si O O Si Si Si O O O Si O Si O O O Si Si Si Si O O O O O O O O O O O Si Si O O Si O O Si O O O O Hf O O O O O O O O O O O Hf Hf Hf O Hf O O O O O Hf Hf O O Hf O Hf O O O Hf O O O O Hf Hf O O Hf O O O O Hf Hf O O Hf Hf O O Hf O O Hf O O O Hf Hf O O O Hf O Hf O Hf O O Ac O Tl O O Ac Tl", "tags": "11101010110010101110000110000110000010011010110111100110111000100001110011112122211211121222111221212222121122212221211121121112211112211221222211111111", "positions_angstrom": [[4.878, 9.495, 11.865], [10.414, 0.927, 10.29], [1.237, 8.505, 10.935], [9.895, 1.526, 6.361], [1.264, 6.29, 14.586], [2.95, 8.216, 5.638], [4.005, 8.654, 12.943], [3.954, 6.67, 9.063], [6.616, 6.735, 16.355], [10.474, 0.627, 11.858], [7.539, 0.433, 5.592], [5.524, 9.154, 5.563], [1.296, 7.171, 11.912], [8.316, 4.594, 8.004], [7.907, 9.71, 11.75], [4.426, 3.384, 8.886], [3.278, 2.591, 12.702], [7.248, 4.469, 9.209], [1.952, 2.503, 10.515], [0.412, 2.685, 6.903], [1.203, 8.597, 7.55], [1.874, 0.763, 8.528], [1.94, 2.366, 6.487], [7.304, 5.722, 10.305], [8.298, 4.816, 11.316], [10.326, 4.081, 6.338], [7.068, 9.426, 6.034], [8.041, 10.284, 8.633], [0.317, 2.795, 8.532], [5.062, 8.711, 10.434], [1.835, 2.908, 12.071], [9.375, 7.399, 7.584], [2.1, 6.208, 7.133], [9.219, 7.242, 5.966], [4.06, 9.236, 6.293], [2.875, 1.327, 7.338], [0.642, 1.9, 12.659], [3.12, 4.274, 8.558], [8.546, 5.795, 5.641], [4.809, 10.156, 17.602], [6.411, 9.749, 12.392], [1.636, 7.568, 6.36], [8.714, 8.406, 12.104], [5.764, 4.244, 8.533], [7.983, 3.48, 10.337], [4.596, 2.074, 11.812], [8.265, 1.59, 6.469], [3.987, 8.285, 9.318], [0.879, 5.684, 11.238], [4.631, 2.926, 10.43], [7.696, 10.103, 10.176], [0.289, 7.352, 5.434], [3.415, 0.221, 6.294], [9.81, 5.43, 11.15], [2.573, 8.737, 10.061], [9.588, 9.929, 8.297], [8.018, 4.536, 12.857], [4.268, 0.485, 11.541], [8.918, 0.495, 12.311], [7.849, 1.303, 8.048], [10.303, 8.498, 8.347], [2.657, 5.803, 8.607], [1.501, 5.819, 9.747], [7.112, 9.356, 7.666], [8.732, 4.411, 6.46], [4.313, 8.902, 7.844], [8.168, 8.371, 5.432], [1.018, 1.735, 9.47], [0.843, 9.728, 11.979], [0.039, 8.195, 9.905], [4.19, 2.051, 7.984], [7.878, 3.098, 5.967], [2.842, 7.483, 14.395], [6.969, 1.647, 16.144], [1.197, 6.534, 18.245], [9.979, 1.34, 16.323], [1.228, 4.77, 22.045], [4.863, 1.129, 18.248], [4.73, 4.77, 22.045], [1.229, 10.019, 22.046], [9.981, 2.361, 20.036], [2.495, 1.659, 16.151], [1.712, 9.16, 14.945], [8.23, 10.018, 22.045], [8.232, 10.504, 16.609], [4.729, 5.385, 16.466], [6.509, 7.881, 17.986], [4.731, 10.019, 22.045], [2.948, 8.022, 18.057], [6.48, 10.336, 20.226], [6.478, 2.363, 20.036], [9.981, 10.336, 20.225], [8.2, 8.992, 18.078], [10.031, 9.368, 16.453], [1.094, 5.396, 16.478], [2.979, 8.868, 21.616], [4.726, 7.579, 21.983], [3.024, 7.027, 16.373], [9.981, 3.619, 21.618], [6.541, 4.225, 16.145], [4.73, 6.204, 20.515], [8.232, 4.769, 22.046], [8.232, 7.577, 21.986], [4.731, 2.329, 21.992], [9.986, 7.969, 17.955], [2.98, 5.088, 20.227], [4.402, 6.143, 14.559], [4.77, 8.959, 18.7], [9.981, 5.083, 20.223], [6.48, 3.618, 21.619], [9.981, 8.868, 21.617], [6.116, 9.668, 16.778], [1.23, 7.577, 21.99], [4.732, 0.957, 20.52], [2.974, 7.614, 20.032], [2.879, 4.416, 16.335], [1.231, 2.328, 21.991], [1.221, 1.264, 18.351], [8.191, 5.304, 16.776], [1.28, 10.541, 16.612], [2.982, 2.366, 20.038], [8.207, 10.067, 14.711], [9.951, 2.637, 17.857], [2.98, 3.62, 21.62], [3.386, 9.806, 16.91], [1.256, 9.089, 18.144], [2.81, 2.801, 17.736], [6.481, 5.086, 20.228], [6.481, 7.612, 20.034], [6.534, 2.684, 17.791], [8.206, 6.492, 18.424], [1.108, 3.837, 18.007], [8.226, 1.275, 18.383], [8.231, 0.954, 20.518], [1.23, 6.206, 20.516], [9.852, 4.178, 16.208], [4.72, 3.653, 17.823], [8.23, 2.327, 21.988], [1.232, 0.956, 20.519], [9.743, 6.735, 16.34], [8.232, 6.203, 20.516], [9.983, 7.611, 20.034], [6.48, 8.869, 21.616], [2.981, 10.34, 20.228], [8.203, 3.819, 18.15], [7.827, 2.332, 13.992], [1.509, 4.489, 12.146], [6.427, 6.819, 13.516], [4.744, 6.457, 18.27], [5.869, 2.248, 12.738], [9.881, 8.275, 14.241], [4.165, 11.233, 14.634]]}, "run_times": ["melt and quench of 2 cells with the learned potential PET-MAD, 64 runs (152 atoms): 2,760 to 8,044 s each on 4 vCPUs (AMD EPYC).", "r²SCAN relaxation, 127 runs (152 atoms): 263 to 1,882 s each on 16 vCPUs (AMD EPYC, Intel Xeon).", "HSE06 single point, 4 runs (152 atoms): 665 to 1,235 s each on 16 vCPUs (AMD EPYC, Intel Xeon)."]}